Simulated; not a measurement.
{"formula": "Mg2SnGeN4", "space_group": "Pmn2_1", "property": "Seebeck coefficient against doping and temperature", "of": {"carriers": "electrons"}, "method": {"name": "Boltzmann equation at a constant relaxation time, on HSE06's bands with spin–orbit coupling, as our own script fitted them to its levels and r²SCAN's", "program": "The DFT code and BoltzTraP2 26.3.1"}, "notes": ["BoltzTraP2 interpolated the bands from 258 k-points that symmetry leaves distinct, and misses further points near the edges by about 2 meV.", "Each mass is that of one parabolic band with as many electrons and the same conductivity or Seebeck coefficient.", "The values without an axis are for grains of all orientations side by side.", "While one sign of carrier conducts, the coefficient depends on how the relaxation time changes with energy, and not on its length. The second set of values has scattering in proportion to the density of states, which in doped crystals missed measurements by more, nearly always falling short, and sometimes had the wrong sign.", "The highest power factor is sought among the dopings of 10¹⁷ to 10²¹ per cm³ that give the coefficient the carriers' own sign, and leave the Fermi level within 0.5 eV of the gap.", "Doping only moves the Fermi level in the static crystal's bands, which is crude at 10²¹ per cm³. Phonon drag and polarons are left out, and whether the crystal can be so doped or so heated isn't calculated.", "The remaining notes are on the crystal's structure and ground state.", "The gap in r²SCAN is typically 20 to 30% too narrow, by our tests."], "caution": "Some of these results are doubtful; see the notes after them.", "structure": {"cell": {"a": 6.532, "b": 5.856, "c": 5.329}, "sites": [["Mg", "4b", 0.249, 0.1658, 0], ["Sn", "2a", 0, 0.3462, 0.4962], ["Ge", "2a", 0, 0.6665, 0.9935], ["N", "2a", 0, 0.364, 0.1066], ["N", "2a", 0, 0.6693, 0.6445], ["N", "4b", 0.2337, 0.824, 0.1063]], "relaxed_in": "r²SCAN", "starting_structure": "a calculated one from the Alexandria database"}, "values": {"net_doping_per_cm3": [1e+18, 1e+19, 1e+20, 1e+21], "seebeck_coefficient_microvolt_per_K": {"300 K": [-298, -124, -33, null], "600 K": [-388, -200, -64, null], "900 K": [-443, -250, -94, null]}, "seebeck_coefficient_with_scattering_by_density_of_states_microvolt_per_K": {"300 K": [-248, -87, -15, null], "600 K": [-336, -153, -33, null], "900 K": [-388, -198, -52, null]}, "seebeck_coefficient_by_axis_microvolt_per_K": {"a": {"300 K": [-298, -125, -33, null], "600 K": [-389, -200, -65, null], "900 K": [-444, -251, -95, null]}, "b": {"300 K": [-297, -124, -32, null], "600 K": [-388, -200, -64, null], "900 K": [-442, -250, -93, null]}, "c": {"300 K": [-297, -124, -32, null], "600 K": [-387, -199, -63, null], "900 K": [-442, -249, -92, null]}}, "conductivity_over_relaxation_time_1e18_per_ohm_m_s": {"300 K": [0.13, 1.2, 11, null], "600 K": [0.12, 1.2, 10, null], "900 K": [0.12, 1.1, 10, null]}, "conductivity_over_relaxation_time_by_axis_1e18_per_ohm_m_s": {"a": {"300 K": [0.15, 1.5, 13, null], "600 K": [0.14, 1.4, 13, null], "900 K": [0.14, 1.4, 12, null]}, "b": {"300 K": [0.11, 1.1, 9.3, null], "600 K": [0.11, 1.0, 9.1, null], "900 K": [0.1, 1.0, 8.9, null]}, "c": {"300 K": [0.12, 1.1, 9.6, null], "600 K": [0.11, 1.1, 9.5, null], "900 K": [0.11, 1.1, 9.3, null]}}, "fermi_level_above_the_conduction_band_bottom_eV": {"300 K": [-0.02, 0.07, 0.32, null], "600 K": [-0.1, 0.04, 0.32, null], "900 K": [-0.2, -0.01, 0.3, null]}, "conductivity_mass_in_electron_masses": {"300 K": [0.22, 0.23, 0.27, null], "600 K": [0.23, 0.24, 0.27, null], "900 K": [0.24, 0.25, 0.28, null]}, "seebeck_mass_in_electron_masses": {"300 K": [0.22, 0.22, 0.23, null], "600 K": [0.22, 0.22, 0.24, null], "900 K": [0.22, 0.23, 0.24, null]}, "highest_power_factor_over_relaxation_time_1e10_W_per_m_K2_s": {"300 K": 1.9, "600 K": 5.3, "900 K": 9.5}, "doping_at_that_power_factor_per_cm3": {"300 K": 9e+18, "600 K": 3e+19, "900 K": 5e+19}, "seebeck_coefficient_at_that_power_factor_microvolt_per_K": {"300 K": -132, "600 K": -132, "900 K": -135}, "gap_of_these_bands_eV": 2.73}, "ground_state": {"method": "r²SCAN", "program": "dft", "energy_above_hull_meV_per_atom": 19, "magnetic_order": "none"}, "notes_on_the_results": {"notes": ["The bands are r²SCAN's, corrected by a fit to HSE06's own levels at 52 k-points. Near the edges the fit misses a point that is left out of it by about 18 meV, on average.", "The bands have a gap of 2.73 eV, against a gap of 1.95 eV in r²SCAN with spin–orbit coupling.", "Within 0.3 eV of their bottom, the conduction bands have minima at Γ (one valley). Near the valence band's top the fit misses one of HSE06's own levels by 46 meV.", "A null Seebeck coefficient at one doping is where the Fermi level would lie over 0.5 eV beyond the gap, which wasn't calculated."], "on_the_method": {"known_error": "In our only tests with gaps over 1 eV in r²SCAN, on three oxides and TiCoSb, whose gaps reach 2.2 eV, it fell short of all 14 measured coefficients, typically by a third."}}, "run_times": {"this_property": ["r²SCAN+SOC single point with band energies, 8 runs (16 atoms, 48 k-points): from 17 s (bands at 10 k-points) to 49 s (bands at 109 k-points) on 16 vCPUs (AMD EPYC), summing to 4.1 min.", "Gaussian-process model of a hybrid's correction to the bands, 4 runs: 1 to 2 s each on 4 vCPUs (AMD EPYC), summing to 7 s.", "HSE06+SOC single point with band energies, 3 runs (16 atoms, 24 k-points, light settings): from 3.9 min (bands at 12 k-points) to 6.5 min (bands at 18 k-points) on 16 vCPUs (AMD EPYC), summing to 16 min.", "BoltzTraP2, band interpolation and Boltzmann transport (16 atoms, 16 bands, 258 irreducible k-points): 11 s on 4 vCPUs (AMD EPYC).", "BoltzTraP2, band interpolation and search for valleys (16 atoms, 16 bands, 258 irreducible k-points): 9 s on 4 vCPUs (AMD EPYC).", "Together these used 5.3 vCPU-hours."]}}